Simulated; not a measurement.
{"film": "amorphous In–Ga–Zn oxide (In:Ga:Zn = 2:3:1)", "defect": "one added H", "series": "Added H atoms in amorphous In–Ga–Zn oxide (In:Ga:Zn = 2:3:1), from site to site", "method": "Plane-wave PAW DFT in our DFT code, at the one k-point (¼, ¼, ¼) and at the film's own fixed lattice. r²SCAN found the structures, with the middle of a smooth cutoff at 330 eV in the searches and then at 540 eV. HSE06, DD-PBE0 and HISS are single points at those structures, at 510 eV. DD-PBE0 has 1/ε∞ = 0.282 of exact exchange, by the film's calculated ε∞, and HISS is a double range-separated hybrid. An even number of electrons was relaxed without spin, and then tested for a lower magnetic state in r²SCAN, but in the hybrids only at saddles with a narrow gap. \"HSE06, relaxed\" is no single point, but has each structure converged again in HSE06. At each charge DFT relaxed starting structures about the site, and for a full shell that stayed there a learned potential proposed more. The lowest form at the site was taken, which needn't be the lowest in the cell. Where hops were searched, it then settled, step by step, into any lower minimum that it reaches with its electrons kept, either over less than 0.2 eV or, if that minimum is no hop away, by a way no higher than its lowest hop. Values are for the settled form unless they say otherwise. H was searched throughout one sphere, of radius 3.5 Å about an O, so its forms lie at different places. At +1 it's a hydroxyl. At −1 it was searched as H⁻ on metal, and separately as a hydroxyl beside two electrons that metals trap within 4.2 Å of the H, and a level takes the lower of those in each method unless it says otherwise. That second search mostly began by drawing two metals together as the O between them made way. It had no learned potential, hops or settling, so how fast its form arises is unknown, and charge 0 wasn't started from it. A formation energy has the Fermi level at the conduction edge, counts O from ½O₂ and H from ½H₂ at rest, and has Kumagai and Oba's correction for a charge's images. A level (q/q′) is the Fermi level at which those charges tie. Levels are counted from the same method's conduction edge in the perfect cell, with its atoms at rest, so a negative one is in the gap and a positive one in the band. That edge is at Γ, from a 2×2×2 mesh. Electrons that spread over more than a quarter of the atoms are the band's, and give no value. Atoms' shares and charges, lengths and harmonic wavenumbers are r²SCAN's. A free energy adds the ideal gas and three modes for each atom that comes or goes, and no other change in the film's vibrations or edges. To see whether the glass itself had relaxed, each full shell's form was undone, with any missing O put back in the best of up to 25 holes. A form one hop away wasn't, and may include such a gain. It's the end of one of the lowest few hops, and others may end lower. In, Ga and Zn count as bonded to O within 2.65, 2.35 and 2.5 Å, and to H within 2.45, 2.2 and 2.25. A bond to O is broken or made if it passes that by 0.15 Å on both sides. Coordinates are in Å from the O, the vacant site, the H or the middle of two H.", "film's_making": "The film is modelled by 8 cubic, periodic and stoichiometric cells of 174 atoms, with no surface and no hydrogen of their own. A learned potential cooled each from a melt, at 10 K/ps from 1,900 to 700 K, at no pressure. r²SCAN relaxed the cells to zero pressure, though a cube keeps a shear stress of about 1 GPa, and aged them: it put a vacancy (neutral, and +2) or a proton at each O, or a hydride beside each metal atom, relaxed, undid that and relaxed again, and kept any form that was over 0.04 eV lower with no O–O or metal–metal bond. A wider search can still find lower ones. A sputtered or ALD film isn't made so, and its structure may differ.", "known_errors": "At 34 sites r²SCAN's search was repeated with twice the effort and another seed. Of their 60 forms, 49 kept their energy within 0.05 eV. Seven came out lower, by up to 0.4 eV (about 30% of r²SCAN's gap), and four higher, by up to 0.75. Forms in five compositions were relaxed again in cells eight times as large, in r²SCAN at the lower cutoff and with no new search. Some bare vacancies then gave their electrons to the band, and fell by 0.4 to 1.5 eV (30% of r²SCAN's gap or more), so the small cell can hold forms that a film wouldn't. They were all three neutral ones whose filled level lay within 0.3 eV of the conduction edge, three of 13 from there to 0.7, and seven of nine at +1 within 0.6, but none of 13 deeper forms. With electrons kept at the defect, 39 levels moved by 0.05 eV (root mean square; 4% of that gap), and 81 formation energies by 0.06, but 20 others, in which more than five atoms move over 0.5 Å, by 0.18 (15%). At the same structures, 16 r²SCAN levels differed in VASP by 0.04 eV, and 40 formation energies by 0.07 (root mean squares; 3 and 5% of the gap). From each method's conduction edge, 29 levels lay on average 0.57 eV higher in r²SCAN than in the RPA with G₀W₀'s edge, and 0.40 higher in HSE06 (19 and 14% of G₀W₀'s gap). DD-PBE0's and HISS's differed from the RPA's by 2 and 5% of it (root mean squares), though their gaps are 17% wider. Those tests were made before the hydroxyl was searched at −1. With about twice the starts its energy stayed within 0.05 eV at 17 of 24 sites, fell at six, by up to 0.3 eV (about 25% of r²SCAN's gap), and rose at one, by 0.4. A site then also starts from the whole cell's other minima, which lowered about one in eight, by a median of 0.3 eV and up to 1.2. Others may be missed by as much. In cells eight times as large, 20 forms with two electrons trapped beside one H were relaxed again too. Five of the nine whose filled level lay over r²SCAN's conduction edge or within 0.3 eV of it gave them to the band, but none of 11 deeper ones. With their electrons kept, their levels moved by 0.05 eV (root mean square; 3% of r²SCAN's gap). With the hydroxyl, 13 r²SCAN levels differed in VASP by 0.02 eV (2% of the gap), and 11 lay on average 0.57 eV over the RPA's, HSE06's 0.36 over, DD-PBE0's 0.04 under and HISS's 0.06 over (19, 12, 1 and 2% of G₀W₀'s gap). The correction for images puts its whole charge at the H, which by a model of two point charges lowers its level by about 0.02 eV.", "lab_check": "We found no measured thermodynamic level or formation energy of this defect in an amorphous film, so those and their trends with composition are unchecked. r²SCAN and HSE06 make H a shallow donor in crystalline ZnO, In₂O₃ and β-Ga₂O₃, as H or muonium is observed to be, while DD-PBE0 and HISS put its (+1/−1) level 0.3 eV under β-Ga₂O₃'s conduction edge. In dense amorphous InGaZnO₄ each method makes the lowest H⁺ stabler than the lowest H⁻ up to the conduction edge, in all eight cells, and in HSE06 no neutral atom was stable at any of 58 sites, as measured carriers and muons imply. A hydroxyl beside two trapped electrons, which was searched after that check, is stabler than the cell's lowest H⁺ at the edge in one of them in DD-PBE0 and HISS, and in none in r²SCAN or HSE06. With no bar set, H⁻'s filled level there (at the 50 or so sites where it stood out from the valence band) was on average 27% shallower in HSE06 than a measured state that grows with H but may be OH's, and 3 to 6% deeper in HISS and DD-PBE0. Five of hydrogen's harmonic wavenumbers in crystalline ZnO and In₂O₃ were 5.3% from measured ones in r²SCAN (root mean square, with the stretches' anharmonicity taken out), which just misses our bar of 5%. HSE06's gap of amorphous InGaZnO₄ is 21% under measured ones, and DD-PBE0's and HISS's are 8 to 9% over.", "cell": {"atoms": "In24 Ga36 Zn12 O102", "side_Å": 12.95, "film's_density_g/cm³": 5.81}, "site": "cell 3, site 127, an O that was chosen at random, apart from its cell's others", "cell's_gap_eV": {"r²SCAN": 1.6, "HSE06": 2.73, "DD-PBE0": 3.75, "HISS": 3.66, "HSE06, relaxed": 2.84}, "calculated_static_permittivity_in_the_correction": 12.9, "charges": [{"charge": "+1", "starting_structures": "52, of which 9 went to another place or bonding", "hydrogen_is": "a hydroxyl", "hydrogen": [{"nearest_O_Å": 0.978, "next_O_Å": 1.99, "between_those_O_Å": 2.9, "nearest_O's_metals": "Ga at 1.96 Å (5 O), Ga at 1.97 Å (5 O)", "Bader_charge_e": 0.61}], "from_the_chosen_site_Å": 6.52, "film's_change": {"furthest_move": "O by 1.49 Å", "move_over_0.5_Å": "6 O, 2 Ga and 1 In", "bonds_broken": "3 In–O, 3 Ga–O and 1 Zn–O", "bonds_made": "1 In–O, 5 Ga–O and 1 Zn–O"}, "atoms_within_3.5_Å_xyz": "H 0.00 0.00 0.00; O 0.82 -0.07 0.53; O -1.29 0.99 -1.14; Ga 0.74 1.35 1.87; Ga 1.24 -1.92 1.09; O 0.69 -0.45 -2.60; O 0.63 2.72 0.55; Ga 2.08 0.55 -1.91; O -0.54 -2.51 1.37; Ga -1.02 0.16 -2.74; O -0.60 0.51 2.89; O 1.76 -2.49 -0.62; O 1.45 2.31 -1.87; In -0.64 3.06 -1.10; In -1.51 -1.33 2.78", "H's_wavenumbers_cm⁻¹": [3509, 1028, 786], "formation_energy_eV": {"r²SCAN": -0.82, "HSE06": -0.7, "DD-PBE0": -0.29, "HISS": -0.36, "HSE06, relaxed": -0.61}, "of_which_the_images'_correction_in_r²SCAN_eV": 0.11}, {"charge": "0", "searched_without": "any start from the hydroxyl beside trapped electrons, which with one electron may be a form too, and the lowest", "starting_structures": "2, of which 2 gave electrons to the conduction band", "no_form": "r²SCAN found none here, and the hybrids weren't tried."}, {"charge": "−1", "searched_as": "H⁻ on metal", "starting_structures": "45, of which 7 went to another place or bonding and 12 gave electrons to the conduction band", "hydrogen_is": "H on metal", "hydrogen": [{"nearest_O_Å": 2.396, "its_metals": "Zn at 1.67 Å (4 O), Ga at 2.04 Å (4 O), In at 2.17 Å (5 O), In at 2.32 Å (6 O)", "Bader_charge_e": -0.5}], "from_the_chosen_site_Å": 2.25, "film's_change": {"furthest_move": "O by 0.66 Å", "move_over_0.5_Å": "1 O", "bonds_broken": "1 In–O", "bonds_made": "1 Ga–O"}, "atoms_within_3.5_Å_xyz": "H 0.00 0.00 0.00; Zn 0.73 0.62 1.36; Ga -0.27 1.52 -1.34; In -2.07 -0.08 0.66; In -0.06 -1.71 -1.56; O -1.25 0.07 -2.04; O -1.48 1.91 0.06; O 1.45 1.86 -0.56; O -1.18 -2.10 0.27; O -0.75 -0.42 2.31; O 1.86 -1.31 -0.97; Zn 0.03 -2.17 1.91; O 2.19 -0.52 1.98; In 2.84 0.52 -1.59; Ga 2.80 -1.65 0.60; O 1.01 2.39 2.12", "H's_wavenumbers_cm⁻¹": [1457, 1028, 965], "highest_filled_Kohn–Sham_level_with_over_8%_on_H,_where_near_or_over_the_valence_edge_eV": {"r²SCAN": -0.98, "HSE06": -1.84, "DD-PBE0": -2.81, "HISS": -2.63, "HSE06, relaxed": -1.93}, "formation_energy_eV": {"r²SCAN": 1.72, "HSE06": 1.57, "DD-PBE0": 1.15, "HISS": 1.27, "HSE06, relaxed": 1.54}, "of_which_the_images'_correction_in_r²SCAN_eV": 0.11, "to_add_for_a_free_energy_eV": {"for its H, against 0.05 bar of H₂": {"100 °C": 0.33, "250 °C": 0.46}}}, {"charge": "−1", "searched_as": "a hydroxyl beside two trapped electrons", "starting_structures": "95, of which 35 gave electrons to the conduction band, 25 went to another place or bonding and 5 trapped their charge elsewhere in the film", "hydrogen_is": "a hydroxyl", "hydrogen": [{"nearest_O_Å": 0.972, "next_O_Å": 2.17, "between_those_O_Å": 3.04, "nearest_O's_metals": "Ga at 1.89 Å (4 O), Ga at 1.92 Å (5 O)", "Bader_charge_e": 0.63}], "trapped_electrons": {"of_the_highest_filled_level": "In with 4 O has 23% (and gains 0.71 e), Ga with 4 O has 13% (and gains 0.38 e)", "closest_of_those_metals": "In–Ga at 2.68 Å, against 4.71 in the perfect film"}, "from_the_chosen_site_Å": 3.05, "film's_change": {"furthest_move": "Ga by 1.30 Å", "move_over_0.5_Å": "1 Ga and 1 In", "bonds_broken": "1 Ga–O and 1 Zn–O"}, "atoms_within_3.5_Å_xyz": "H 0.00 0.00 0.00; O -0.54 0.39 0.70; O 0.14 -1.33 -1.70; Ga -2.33 -0.24 1.02; Ga -0.06 1.94 1.68; O 0.72 1.76 -1.81; Ga -0.11 0.33 -2.76; O -1.93 0.06 -2.35; O 3.01 0.47 -0.03; O -2.39 -1.97 0.03; Ga 1.82 -1.82 -2.20; Zn 2.63 1.18 -1.80; O 1.69 2.57 1.61; In -1.01 -3.07 -1.29; Zn 1.64 -2.83 1.22", "H's_wavenumbers_cm⁻¹": [3620, 988, 524], "trapped_electrons'_Kohn–Sham_level_eV": {"r²SCAN": -0.08, "HSE06": -0.61, "DD-PBE0": -1.48, "HISS": -1.09, "HSE06, relaxed": -0.75}, "formation_energy_eV": {"r²SCAN": 1.49, "HSE06": 1.29, "DD-PBE0": 0.9, "HISS": 1.14, "HSE06, relaxed": 1.29}, "of_which_the_images'_correction_in_r²SCAN_eV": 0.08, "to_add_for_a_free_energy_eV": {"for its H, against 0.05 bar of H₂": {"100 °C": 0.43}}, "relaxed_at_+1,_in_r²SCAN_at_the_lower_cutoff": {"over_the_form_given_at_+1_eV": 0.67, "film's_furthest_atom_from_its_first_place_Å": 1.27}}], "level_(+1/−1)_from_the_conduction_edge_eV": {"r²SCAN": 1.16, "HSE06": 0.99, "DD-PBE0": 0.59, "HISS": 0.75, "HSE06, relaxed": 0.95}, "that_level_with_each_form_at_−1_eV": {"searched as H⁻ on metal": {"r²SCAN": 1.27, "HSE06": 1.14, "DD-PBE0": 0.72, "HISS": 0.82, "HSE06, relaxed": 1.08}, "searched as a hydroxyl beside two trapped electrons": {"r²SCAN": 1.16, "HSE06": 0.99, "DD-PBE0": 0.59, "HISS": 0.75, "HSE06, relaxed": 0.95}}, "stable_charge_at_the_conduction_edge,_before_any_hop": {"r²SCAN": "+1", "HSE06": "+1", "DD-PBE0": "+1", "HISS": "+1", "HSE06, relaxed": "+1"}, "those_methods_agree_on_it": true, "notes": ["At charge +1, it settled outside the places or the bonding that were searched, and the values are for where it went.", "At charge +1, it settled further once its search was pooled with another in this cell.", "At charge +1, the film doesn't go back once the defect is undone, but in r²SCAN stays 0.07 eV over where it began.", "In the second form at −1, in r²SCAN, the highest filled level lies over the conduction edge or within 0.3 eV of it, so in a larger cell the band may take its electrons."], "note_on_the_runs": "A run of rough relaxations has up to four, with the time of all and the steps of the longest.", "run_times": ["rough r²SCAN relaxations of a search, in our DFT code, 29 runs (174 to 175 atoms): 38 to 506 s each on 8 vCPUs (AMD EPYC).", "relaxations with a learned potential, and not DFT, 2 runs (175 atoms): 7 to 8 s each on one shared H100.", "rough r²SCAN relaxations of a search, in our DFT code, 30 runs (174 to 175 atoms): 95 to 3,242 s each on 4 vCPUs (AMD EPYC, Intel Xeon).", "r²SCAN relaxation and single point, in our DFT code, 5 runs (174 to 175 atoms): 175 to 377 s each on 8 vCPUs (AMD EPYC, AMD EPYC 9755, Intel Xeon).", "single points in HSE06, DD-PBE0, HISS, with the search for lower states, in our DFT code, 4 runs (174 to 175 atoms): 40 to 69 s each on one H100.", "HSE06 relaxation and single point, in our DFT code, 4 runs (174 to 175 atoms): 25 to 36 s each on one H100.", "r²SCAN force constants by finite differences, in our DFT code, 3 runs (175 atoms): 173 to 1,420 s each on 8 vCPUs (AMD EPYC, AMD EPYC 9755, Intel Xeon).", "the molecule H₂ in each method, in our DFT code (2 atoms): 59 s on one H200.", "single points in r²SCAN, HSE06, DD-PBE0, HISS, with the search for lower states, in our DFT code (174 atoms): 139 s on one H100.", "single points in HSE06, with the search for lower states, in our DFT code (174 atoms): 41 s on one H100."]}